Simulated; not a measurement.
{"formula": "NaCeVO5", "space_group": "C2/c", "property": "refractive index and optical absorption", "method": {"name": "r²SCAN by independent particles, moved to HSE06's gap, without excitons, local fields, phonons or spin–orbit coupling", "program": "dft", "known_error": "In our tests on 54 crystals with direct gaps over 1.2 eV, it missed the refractive index measured below the gap by 3% on average, while Abbe numbers were about a quarter too high, and absorption near the edge was often only half the measured."}, "notes": ["r²SCAN misplaces the f levels of Ce, so the transitions from or to them are unreliable.", "The onsets share the error of HSE06's gap. In our three tests on gaps that end in an empty f level, HSE06 without spin–orbit coupling lay 0 to 1.1 eV above the measured optical gap.", "Coordinates of k are in the reciprocal axes of the conventional cell.", "The remaining notes are on the crystal's structure and ground state.", "In our tests on thirteen oxides of pentavalent V, the gap in r²SCAN was from 13% narrower than the measured one to 30% wider, and more often wider."], "caution": "Some of these results are doubtful; see the notes after them.", "values": {"refractive_index_at_long_wavelengths": 1.96, "electronic_permittivity": 3.84, "refractive_index_at_589_nm": 2.02, "refractive_index_at_589_nm_by_polarisation": {"nearly perpendicular to the bc plane": 1.94, "along b": 2.0, "at 8° from c": 2.11}, "birefringence_at_long_wavelengths": 0.156, "birefringence_at_589_nm": 0.174, "abbe_number": 22, "onset_of_direct_absorption_at_1_per_μm_eV": 4.23, "onset_above_band_gap_eV": 0.29, "onset_of_direct_absorption_at_10_per_μm_eV": 4.6, "direct_absorption_at_589_nm_per_μm": 0, "efficiency_of_an_ideal_solar_cell_0.5_μm_thick_by_direct_absorption_percent": 0.0}, "structure": {"cell": {"a": 7.279, "b": 9.37, "c": 7.815, "beta": 112.38}, "sites": [["Na", "4e", 0, 0.3334, 0.25], ["Ce", "4a", 0, 0, 0], ["V", "4e", 0, 0.6725, 0.25], ["O", "4e", 0, 0.0861, 0.25], ["O", "8f", 0.11, 0.2204, 0.638], ["O", "8f", 0.1694, 0.4375, 0.9054]], "relaxed_in": "r²SCAN", "starting_structure": "a calculated one from the Alexandria database"}, "ground_state": {"method": "r²SCAN", "program": "dft", "energy_above_hull_meV_per_atom": 66, "magnetic_order": "none"}, "notes_on_the_results": {"notes": ["Every transition is moved up by 1.59 eV, which makes the least direct gap 3.96 eV, as in HSE06. That is also its band gap, to within 0.02 eV.", "The transition across r²SCAN's least direct gap, at the zone-boundary point k = (0, 1, 0), is forbidden or nearly so: its Kane energy 2|p|²/m is under 0.01 eV. No transition at that point up to 3.0 eV higher has a mean Kane energy of 1 eV.", "Some polarisation reaches 1 per μm at 4.19 eV, and at 4.32 eV all of them do, a spread of 0.12 eV. The first polarisation lies at 13° from c and the last at 55° from a, 71° apart.", "Up to 11 eV, the mean ε₂, smoothed by 0.1 eV, has 5 peaks, of which the lowest in energy and the most prominent are 3.9 at 5.0 eV, 5.0 at 6.4 eV, 4.2 at 7.8 eV and 4.3 at 9.0 eV.", "Spin–orbit coupling, which is left out, narrows the least direct gap by 0.09 eV, and may move the onsets by as much.", "The remaining notes are on the crystal's structure and ground state.", "The crystal's relaxation moved far from the starting structure."]}, "run_times": {"this_property": ["HSE06 single point with band energies (16 atoms, 45 k-points, bands at 9 k-points): 3.0 min on 16 vCPUs (Intel Xeon).", "r²SCAN single point with independent-particle optics (16 atoms, 84 k-points, 150 bands, k·p interpolation between the k-points): 93 s on 4 vCPUs (AMD EPYC).", "r²SCAN single point with independent-particle optics (16 atoms, 84 k-points, 1 k-point for the optics, 58 empty bands): 75 s on 4 vCPUs (Intel Xeon).", "Together these used 59 vCPU-minutes."]}}